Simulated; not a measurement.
{"formula": "RbHgBrF2", "space_group": "P2_1/m", "property": "electric field gradients and quadrupole couplings", "method": {"name": "r²SCAN+rVV10", "program": "dft", "known_error": "These runs use's own PAW data, which differ from the ground state's."}, "notes": ["The gradients are for atoms at rest. Vzz is the tensor's principal value of largest size. A coupling is the size of eQVzz/h, for the isotope's tabulated quadrupole moment Q (Stone, IAEA, INDC(NDS)-0833, 2021). A site's number counts its element's sites in the structure's order.", "Spin–orbit coupling is left out, which can move the gradients at and beside Hg. In our tests it moved some heavy elements' by next to nothing, and Bi's in Bi₂Se₃ by over half.", "We haven't compared a gradient at Hg with measurement, so the known error doesn't cover it.", "The remaining notes are on the crystal's structure and ground state.", "The gap of a halide in r²SCAN+rVV10 is typically 25 to 35% too narrow, by our tests."], "caution": "Some of these results are doubtful; see the notes after them.", "structure": {"cell": {"a": 6.394, "b": 4.604, "c": 8.298, "beta": 99.67}, "sites": [["Rb", "2e", 0.2124, 0.25, 0.4096], ["Hg", "2e", 0.1858, 0.25, 0.913], ["Br", "2e", 0.5328, 0.25, 0.8101], ["F", "2e", 0.9866, 0.25, 0.6571], ["F", "2e", 0.9817, 0.25, 0.0938]], "relaxed_in": "r²SCAN+rVV10", "starting_structure": "a calculated one from the Alexandria database"}, "values": {"sites": {"Rb": {"Vzz_1e21_V_per_m2": 4.11, "asymmetry": 0.26, "isotope": "87Rb", "quadrupole_coupling_size_MHz": 13.3, "highest_NQR_line_MHz": 6.72}, "Hg": {"Vzz_1e21_V_per_m2": -26.7, "asymmetry": 0.89, "Vzz_axis": "towards a neighbouring F", "isotope": "201Hg", "quadrupole_coupling_size_MHz": 250, "highest_NQR_line_MHz": 141}, "Br": {"Vzz_1e21_V_per_m2": 38.9, "asymmetry": 0.02, "isotope": "79Br", "quadrupole_coupling_size_MHz": 291, "highest_NQR_line_MHz": 145}, "F1": {"Vzz_1e21_V_per_m2": 6.82, "asymmetry": 0.05}, "F2": {"Vzz_1e21_V_per_m2": 9.25, "asymmetry": 0.65}}}, "ground_state": {"method": "r²SCAN+rVV10", "program": "dft", "energy_above_hull_meV_per_atom": 45, "magnetic_order": "none"}, "notes_on_the_results": {"notes": ["Where the asymmetry is near 1, Vzz's sign and axis say little."]}, "run_times": {"this_property": ["r²SCAN+rVV10 single point with electric field gradients (10 atoms, 160 k-points): 13 s on 4 vCPUs (Intel Xeon)."]}}